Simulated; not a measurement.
{"formula": "Ti3Ni4Al", "space_group": "P4/mmm", "property": "optical response and colour of a metal", "method": {"name": "r²SCAN", "program": "dft", "known_error": "In our tests on 21 metals, its reflectance near 633 nm missed the measured one by 4 percentage points in the median, but by 19 to 28 in copper, TiN and AuAl₂, and in an earlier test by 38 in VN."}, "notes": ["The spectrum is that of independent particles, without local fields or spin–orbit coupling. The free electrons' damping isn't calculated, but taken as 0.1 eV. The transitions between bands are smeared by 0.1 eV, and their lifetimes, which would smooth peaks and dips, are left out.", "A reflectance is a flat surface's at normal incidence, and the colour is that of its mirror reflection in daylight. They and ε are means over polarisations. The film is free-standing and has that mean ε, and the sunlight is AM1.5G. The sphere is far smaller than the wavelength, and a value for a range is a mean over photon energy. The dip is the lowest clear local minimum from 390 to 750 nm, and its place is only rough.", "The lowest plasmon is taken as the first energy at which ε₁ rises through zero with an ε₂ under 2, or under 5 if that zero is sharp. The strongest peak of energy loss can lie far higher. Over 8 eV ε₁ often grazes zero, so the plasmon can be many eV wide, and another zero could have counted. Its energy hasn't been tested against measurement."], "caution": "The crystal's structure or ground state is in some doubt; see the notes after the results.", "structure": {"cell": {"a": 4.203, "c": 5.885}, "sites": [["Ti", "1a", 0, 0, 0], ["Ti", "1b", 0, 0, 0.5], ["Ti", "1c", 0.5, 0.5, 0], ["Ni", "4i", 0, 0.5, 0.2473], ["Al", "1d", 0.5, 0.5, 0.5]], "relaxed_in": "r²SCAN", "starting_structure": "a calculated one from the Alexandria database"}, "values": {"unscreened_plasma_energy_of_free_electrons_eV": 4.33, "least_unscreened_plasma_energy_over_polarisations_eV": 4.11, "polarisation_of_plasmon_and_onset": "along c", "lowest_plasmon_eV": 15.89, "interband_onset_eV": null, "reflectance_percent": {"450 nm": 49, "550 nm": 45, "633 nm": 41, "650 nm": 41}, "permittivity_at_633_nm": {"ε1": 7.8, "ε2": 13}, "dip_in_reflectance": {"wavelength_nm": 690, "reflectance_percent": 40}, "interband_ε2": {"0.5 eV": 73, "0.75 eV": 37, "1 eV": 23, "1.25 eV": 13, "1.5 eV": 11, "2 eV": 13, "3 eV": 18, "5 eV": 8.0}, "colour_CIELAB": {"L*": 73, "a*": -3, "b*": -4, "C*": 5}, "sunlight_absorbed_by_an_opaque_piece_percent": 46, "daylight_through_a_10_nm_film_percent": 27, "width_of_hyperbolic_range_eV": 0.0, "absorption_of_a_small_sphere_in_water_um2_per_um3": {"400 to 700 nm": 11, "700 to 1350 nm": 8.5}, "mean_interband_ε2_from_800_to_2500_nm": 26}, "ground_state": {"method": "r²SCAN", "program": "dft", "energy_above_hull_meV_per_atom": 70, "magnetic_order": "none"}, "notes_on_the_results": {"notes": ["The free electrons' plasma energy is 4.33 eV (4.1 across c and 4.7 along c). The plasmon is given for light polarised along c, where the crystal conducts best. That polarisation's ε₁ first rises through zero at 1.61 eV, but with an ε₂ of 12 that is too damped to count as a plasmon. The lowest zero that is sharp, or has little loss, is the plasmon at 15.89 eV.", "Up to 8 eV, the mean ε₂ of the transitions between bands has local peaks of 22 at 3.7 eV and 5.6 at 7.3 eV. For light polarised along c, the ε₂ of the transitions between bands is already over 1 at 0.3 eV, the lowest energy that is looked at, so no onset is given. A clear window, in which it stays under 1 just above the plasmon, is looked for only where the plasmon lies under 5 eV.", "At 633 nm, depending on the polarisation, it reflects 42% across c and 38% along c, a contrast of 4 points.", "Between 0.5 and 5 eV, a small sphere of it in water absorbs with its most prominent peak at 1.46 eV, where its cross-section for each volume is 13 μm² per μm³ and ε is −0.88 + 11i for the polarisation that absorbs most. By 5 eV that cross-section has risen further, to 57. The sphere's plasmon needs ε₁ near −3.5 and a small ε₂.", "From 1.49 eV to 1.61 eV, ε₁ is negative for one polarisation and positive for another, and that is the widest of several such stretches. But to count as hyperbolic it has to be larger in size than ε₂ in both, and no such range is 0.05 eV wide. Within that stretch it comes nearest at 1.53 eV, where ε is 1.5 + 11i across c and −1.7 + 13i along c.", "The remaining notes are on the crystal's structure and ground state.", "Started from a learned potential's guess instead, DFT relaxes the crystal into another form, with space group P4/mmm and 12.94 Å³ per atom, which is 15 meV per atom lower, and which the energy above the hull doesn't count."]}, "run_times": {"this_property": ["r²SCAN single point with independent-particle optics (8 atoms, 576 k-points, 127 bands, k·p interpolation between the k-points): 3.0 min on 4 vCPUs (Intel Xeon)."]}}